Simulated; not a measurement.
{"formula": "LaCoSn5", "space_group": "P4/mmm", "property": "relaxed structure and formation energy", "method": {"name": "r²SCAN", "program": "dft", "known_error": "On magnetic metals in our tests, it missed measured formation enthalpies by 0.08 eV per atom and volumes by 2% on average. Its competing phases and elements may have used any of our builds. Put on one zero, their energies agreed within 0.13 meV per atom in nine of ten, but about one magnetic run in fifty ended in another state."}, "notes": ["A learned potential took the relaxation's first steps, and DFT finished it. No distortion of lower symmetry was looked for, except any that an order of spins or orbitals brings, so the crystal may be unstable against one.", "The values with spin–orbit coupling rest on a further run, with no atom moved and the spins started along c. All the others leave it out.", "The hull is built from a list of measured and predicted phases of these elements, in the same method. Most of those were relaxed by a learned potential and then loosely by DFT, which in a few left the potential's cell as it was.", "In our tests the cohesive energies of 22 transition metals missed by 0.4 eV per atom on average, and a compound carries its elements' errors in proportion.", "The states at the Fermi level are averaged over about 0.1 eV.", "A label such as Sn1 counts that element's sites, in the structure's order.", "The formation energy is relative to double hcp La, ferromagnetic fcc Co (lower in r²SCAN than its usual form) and grey Sn.", "Our list of phases has no other structure of this formula, so none was compared.", "r²SCAN puts the magnetic metals Cr, Fe and Co too low in energy beside many of their compounds, so one that has been made can seem unstable, most of all where that element is among its competing phases. In our tests, the formation energies of CoSb, Co₂P, Zr₂Co, HfCo₂, FeGe, FeSi and Cr₃Si lay about 0.1 to 0.2 eV per atom above measured ones, but those of Pt's alloys with Cr or Fe (CrPt₃, FePt, FePt₃ and Fe₃Pt) lay about as far below. r²SCAN puts grey tin, the reference for Sn, about 0.1 eV per atom too far below white tin, the metal (against the real difference in Mehl et al., arXiv:2010.07168). So a metal's formation energy can be about 0.1 eV too high for each Sn atom, as our fit to measured intermetallics also finds, with a wide scatter. That changes its energy above the hull only where elemental Sn is a competing phase.", "r²SCAN can give a metal moments that are too large, or that the real one lacks, and can choose the wrong order."], "values": {"formation_energy_eV_per_atom": -0.236, "energy_above_hull_meV_per_atom": 85, "cohesive_energy_eV_per_atom": 3.8, "band_gap_eV": 0.0, "states_at_fermi_level_per_eV_per_atom": 0.41, "unenhanced_sommerfeld_coefficient_mJ_per_K2_per_mol_of_atoms": 0.97, "density_g_per_cm3": 7.75, "volume_Å3_per_atom": 24.21, "magnetic_order": "antiferromagnetic", "kind_of_order_is_decided_in_this_method": true, "net_moment_μB_per_formula_unit": 0.0, "formation_energy_with_spin_orbit_eV_per_atom": -0.234, "band_gap_with_spin_orbit_eV": 0.0, "states_at_fermi_level_with_spin_orbit_per_eV_per_atom": 0.41, "dimensions_of_bonding": 3, "is_polar": false, "nearest_neighbours_Å": {"Co–Sn": 2.75, "La–Sn": 3.28}, "neighbours": {"La": "12 Sn (4 at 3.28 and 8 at 3.38 Å) [cuboctahedron]", "Co": "8 Sn at 2.75 Å [cube]", "Sn1": "4 La at 3.28 Å and 8 Sn at 3.38 Å [cuboctahedron]", "Sn2": "2 Co at 2.75 Å, 7 Sn (1 at 2.94, 4 at 3.28 and 2 at 3.38 Å) and 2 La at 3.38 Å"}, "shortest_distances_of_other_pairs_Å": {"La–Co": 3.93}, "lowest_mixture_of_other_formulas": [{"formula": "La2Sn5", "space_group": "Cmmm", "share_of_atoms": 0.5, "formation_energy_eV_per_atom": -0.641, "structure_is_from": "the Materials Project"}, {"formula": "Sn", "share_of_atoms": 0.357}, {"formula": "Co", "share_of_atoms": 0.143}], "energy_above_that_mixture_meV_per_atom": 85}, "structure": {"cell": {"a": 4.642, "c": 7.865}, "sites": [["La", "1a", 0, 0, 0], ["Co", "1b", 0, 0, 0.5], ["Sn", "1c", 0.5, 0.5, 0], ["Sn", "4i", 0, 0.5, 0.313]], "relaxed_in": "r²SCAN", "before_relaxation": {"source": "a calculated one from the Alexandria database", "space_group": "P4/mmm", "cell": {"a": 4.645, "c": 7.888}, "sites": [["La", "1a", 0, 0, 0], ["Co", "1b", 0, 0, 0.5], ["Sn", "1c", 0.5, 0.5, 0], ["Sn", "4i", 0, 0.5, 0.3124]]}}, "run_times": {"relaxation_and_ground_state": ["The learned potential PET-OMat, first guess at the structure, which DFT may not use (7 atoms): 8 s on 4 vCPUs (Intel Xeon).", "r²SCAN single point, 10 runs: from 10 s to 82 s (both of those: 14 atoms, 128 k-points, spin-polarised, light settings) on 4 vCPUs, summing to 4.0 min.", "r²SCAN single point, 2 runs (14 atoms, spin-polarised): 15 s (256 k-points) and 16 s (128 k-points, light settings) on 16 vCPUs.", "r²SCAN relaxation, 4 runs (spin-polarised, 4 steps): from 18 s (7 atoms, 216 k-points) to 30 s (14 atoms, 256 k-points) on 16 vCPUs (Intel Xeon), summing to 1.7 min.", "r²SCAN single point with band energies (14 atoms, 256 k-points, bands at 137 k-points, spin-polarised): 59 s on 16 vCPUs (Intel Xeon).", "r²SCAN single point with density of states (14 atoms, 72 k-points, 576-point k-mesh for the density of states, spin-polarised): 37 s on 16 vCPUs (Intel Xeon).", "r²SCAN+SOC single point with density of states (14 atoms, 72 k-points, 576-point k-mesh for the density of states): 2.8 min on 16 vCPUs (Intel Xeon).", "Together these used 2.0 vCPU-hours."]}}